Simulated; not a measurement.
{"formula": "Pb4(CO3)Cl6·H2O", "space_group": "P2_1/m", "property": "vacancy", "of": {"defect": "C vacancy", "charge": 0}, "method": {"name": "r²SCAN+rVV10 supercell, relaxed in a fixed cell", "program": "dft", "known_error": "In 25 pure metals the vacancy's energy was 0.3 eV from the measured one on average and up to 1.1 eV off, and five vacancies other than O's in compounds with a gap were 0.2 to 1.1 eV too low; no alloy or metallic compound was checked, and of magnetic compounds only two oxides, whose O vacancies were 0.3 and 0.9 eV too high."}, "notes": ["It is in a supercell of 102 atoms that repeats every 10.1 Å.", "In the compound the chemical potential of C is at most its element's, and wherever it is lower, the vacancy costs less by as much.", "Only the neutral defect was calculated, though in a crystal with a gap a charged one may cost less.", "The values leave out spin–orbit coupling.", "The remaining notes are on the crystal's structure and ground state.", "The gap in r²SCAN+rVV10 is typically 20 to 30% too narrow, by our tests.", "With spin–orbit coupling a gap in r²SCAN+rVV10 is usually too narrow, so it needn't be nearer the real one than the gap without."], "structure": {"cell": {"a": 4.176, "b": 9.162, "c": 16.496, "beta": 91.68}, "sites": [["Pb", "2e", 0.2406, 0.25, 0.4631], ["Pb", "2e", 0.2498, 0.25, 0.9856], ["Pb", "4f", 0.3065, 0.5119, 0.7675], ["H", "4f", 0.258, 0.6667, 0.3976], ["C", "2e", 0.9097, 0.25, 0.7446], ["O", "2e", 0.173, 0.25, 0.7883], ["O", "2e", 0.7466, 0.25, 0.5655], ["O", "4f", 0.2094, 0.6273, 0.2788], ["Cl", "2e", 0.2143, 0.25, 0.2821], ["Cl", "2e", 0.7576, 0.25, 0.1043], ["Cl", "4f", 0.2606, 0.5495, 0.0863], ["Cl", "4f", 0.2666, 0.5296, 0.5869]], "relaxed_in": "r²SCAN+rVV10", "starting_structure": "a measured one from the Crystallography Open Database"}, "values": {"formation_energy_with_its_atom_put_in_its_element_eV": 5.96, "the_same_with_no_atom_moved_eV": 10.25, "element_as": "graphite (space group P6_3/mmc)", "change_of_net_moment_muB": 2.0}, "ground_state": {"method": "r²SCAN+rVV10", "program": "dft", "energy_above_hull_meV_per_atom": 0, "magnetic_order": "none"}, "notes_on_the_results": {"notes": ["Relaxing moves the nearest atoms: 3 O by 0.11 to 0.66 Å outwards. The distances that shorten by 0.4 Å or more, to under 3.6 Å, are 2 C–O from 3.88 to 1.29 Å, 1 O–O from 2.25 to 1.21 Å, 1 O–Pb from 3.26 to 2.25 Å, 2 Cl–Pb from 3.48 to 2.99 Å, 2 C–Pb from 6.31 to 3.39 Å, 2 O–O from 3.05 to 2.22 Å and 9 more, which may include new bonds. Further out, 1 C and 2 O move by 0.6 to 2.9 Å.", "The crystal's gap in r²SCAN+rVV10 is 3.93 eV, and the vacancy leaves 2.0 empty states in it, about 1.5 eV above the valence band. Its filled levels lie up to about 0.3 eV above the valence band.", "A learned potential (PET-OMat) gave DFT its first guess. It also pushed the atoms around this vacancy to look for other minima, and the lowest that it reached in that way led DFT to the form that counts. Such a search can miss a still lower one. Four further starting structures for DFT had a new bond between two of the vacancy's anions, or one anion moved into the empty site. Those gave no clearly lower form. Also relaxed: the same site from its first guess, 0.19 eV higher (its largest move is O's 1.31 Å, its shortest new contact is O–O at 1.44 Å and its highest filled level lies about 0.9 eV above the valence band); the same site from the undistorted crystal, 0.37 eV higher (its largest move is O's 1.36 Å, its shortest new contact is O–O at 1.44 Å and its highest filled level lies about 1.0 eV above the valence band)."]}, "run_times": {"this_property": ["The learned potential PET-OMat, relaxations of a supercell with a vacancy (101 atoms, 1 defect position): 5.8 min on 16 vCPUs (AMD EPYC).", "r²SCAN+rVV10 relaxation in a fixed cell, 9 runs (4 k-points): from 72 s (101 atoms, 11 steps) to 4.6 min (101 atoms, 22 steps) on 16 vCPUs (AMD EPYC), summing to 18 min.", "r²SCAN+rVV10 single point, 19 runs: from 14 s (34 atoms, 36 k-points) to 3.6 min (101 atoms, 4 k-points, spin-polarised) on 16 vCPUs, summing to 22 min.", "r²SCAN+rVV10 single point (34 atoms, 12 k-points): 19 s on 4 vCPUs (AMD EPYC).", "Together these used 12 vCPU-hours.", "Its runs, timed or not, include those on the perfect crystal, but not any shared ones behind its element's energy."]}}